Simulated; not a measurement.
{"formula": "Y4AuSe2S", "space_group": "P2/m", "property": "electric field gradients and quadrupole couplings", "method": {"name": "r²SCAN", "program": "dft", "known_error": "These runs use's own PAW data, which differ from the ground state's."}, "notes": ["The gradients are for atoms at rest. Vzz is the tensor's principal value of largest size. A coupling is the size of eQVzz/h, for the isotope's tabulated quadrupole moment Q (Stone, IAEA, INDC(NDS)-0833, 2021). A site's number counts its element's sites in the structure's order.", "Spin–orbit coupling is left out, which can move the gradients at and beside Au. In our tests it moved some heavy elements' by next to nothing, and Bi's in Bi₂Se₃ by over half."], "caution": "Some of these results are doubtful; see the notes after them.", "structure": {"cell": {"a": 7.128, "b": 3.986, "c": 7.139, "beta": 108.79}, "sites": [["Y", "2m", 0.2383, 0, 0.7441], ["Y", "2n", 0.2399, 0.5, 0.2474], ["Au", "1a", 0, 0, 0], ["Se", "1e", 0.5, 0.5, 0], ["Se", "1g", 0.5, 0, 0.5], ["S", "1f", 0, 0.5, 0.5]], "relaxed_in": "r²SCAN", "starting_structure": "a calculated one from the Alexandria database"}, "values": {"sites": {"Y1": {"Vzz_1e21_V_per_m2": -4.57, "asymmetry": 0.33}, "Y2": {"Vzz_1e21_V_per_m2": 3.21, "asymmetry": 0.24}, "Au": {"Vzz_1e21_V_per_m2": 27.2, "asymmetry": 0.75, "Vzz_axis": "along b", "isotope": "197Au", "quadrupole_coupling_size_MHz": 360, "highest_NQR_line_MHz": 196}, "Se1": {"Vzz_1e21_V_per_m2": 3.79, "asymmetry": 0.43}, "Se2": {"Vzz_1e21_V_per_m2": -3.23, "asymmetry": 0.94}, "S": {"Vzz_1e21_V_per_m2": -1.52, "asymmetry": 0.97, "isotope": "33S", "quadrupole_coupling_size_MHz": 2.55, "highest_NQR_line_MHz": 1.46}}}, "ground_state": {"method": "r²SCAN", "program": "dft", "energy_above_hull_meV_per_atom": 30, "magnetic_order": "none"}, "notes_on_the_results": {"notes": ["By Löwdin's projections in the DFT code, Au's d orbitals hold 9.52 electrons, and dxy + dx²−y² − (dxz + dyz)/2 − dz² is −0.01, with z along the axis of Vzz. These counts move charge from anions to cations, so they compare only between sites with like neighbours, and to about 0.03 electron. A positive imbalance makes Vzz more positive, but uneven p orbitals, which aren't counted, often outweigh it.", "The gradient at Au is less sure than the known error says. Those of linear gold(I) were 11 to 38% too small, and those of square-planar gold(III) up to 1.9 mm/s off, most of all where the measured one is near zero.", "At Y1, Y2, Se1, Se2 and S, a coarser mesh of k-points may change the gradient by up to a quarter, or by 0.04 × 10²¹ V/m² where it is small.", "Where the asymmetry is near 1, Vzz's sign and axis say little."]}, "run_times": {"this_property": ["r²SCAN single point with electric field gradients (8 atoms, 2,112 k-points): 1.9 min on 16 vCPUs (Intel Xeon).", "r²SCAN single point with electric field gradients on a coarser k-mesh as a check (8 atoms, 960 k-points): 3.2 min on 4 vCPUs (Intel Xeon).", "r²SCAN single point (8 atoms, 432 k-points): 23 s on 16 vCPUs (AMD EPYC).", "Together these used 50 vCPU-minutes."]}}